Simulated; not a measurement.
{"formula": "K2Cu2IrO6", "space_group": "R-3m", "property": "plasma frequency and Fermi velocity", "method": {"name": "r²SCAN+U (U = 3 eV on Cu)", "program": "The DFT code and BoltzTraP2 26.3.1", "known_error": "In our tests on 28 metals, its plasma frequencies missed the measured ones by 13% in the median and were mostly too high, most of all in the magnets Fe and FeSn, at 1.7 and 2.6 times the measured."}, "notes": ["BoltzTraP2 interpolated the bands from 1064 irreducible k-points. The sums over the Fermi surface are at 300 K, without spin–orbit coupling. The plasma frequency is Drude's, unscreened. All electrons are taken to have one mean free path λ, which isn't calculated. Correlations that make electrons heavier are left out.", "These figures depend on the U, and this method can leave a real Mott insulator metallic.", "These are the figures of the magnetic order that is given, and can change much with that order.", "The remaining notes are on the crystal's structure and ground state.", "r²SCAN+U can choose the wrong magnetic order, or give one to a crystal that really has none."], "caution": "The crystal's structure or ground state is in some doubt; see the notes after the results.", "values": {"plasma_frequency_eV": 2.06, "rms_fermi_velocity_1e5_m_per_s": 2.63, "resistivity_times_mean_free_path_1e-16_ohm_m2": 32.0, "lowest_plasma_frequency_eV": 0.38, "highest_plasma_frequency_eV": 2.51, "resistivity_times_mean_free_path_along_best_axis_1e-16_ohm_m2": 21.6, "resistivity_times_mean_free_path_along_worst_axis_1e-16_ohm_m2": 798}, "structure": {"cell": {"a": 5.776, "c": 16.256}, "sites": [["K", "6c", 0, 0, 0.2125], ["Cu", "6c", 0, 0, 0.3986], ["Ir", "3a", 0, 0, 0], ["O", "18h", 0.1516, 0.8484, 0.071]], "relaxed_in": "r²SCAN+U (U = 3 eV on Cu)", "starting_structure": "a calculated one from the Alexandria database"}, "ground_state": {"method": "r²SCAN+U", "program": "dft", "energy_above_hull_meV_per_atom": 123, "magnetic_order": "antiferromagnetic"}, "notes_on_the_results": {"notes": ["The plasma frequency is 2.51 eV in the ab plane and 0.38 along c, with a root mean square of 2.06. On their own k-mesh, these sums have 0.33 states per eV and atom at the Fermi level.", "The resistivity times λ is 21.6 × 10⁻¹⁶ Ω m² in the ab plane and 798 along c, with a harmonic mean of 32.0.", "The remaining notes are on the crystal's structure and ground state.", "The crystal comes out as a metal with its U, which suits insulators: a U favours moments, and an order of charges or orbitals that would open a gap can be missed.", "Spin–orbit coupling takes the ground state's density of states at the Fermi level from 0.36 to 0.49 per eV per atom."]}, "run_times": {"this_property": ["r²SCAN+U single point with band energies, 8 runs (11 atoms, 675 k-points, spin-polarised): from 26 s (bands at 55 k-points) to 1.8 min (bands at 320 k-points) on 16 vCPUs (Intel Xeon), summing to 9.6 min.", "BoltzTraP2, band interpolation and Boltzmann transport, 4 runs (11 atoms, 10 bands): from 3 s (55 irreducible k-points) to 11 s (1,064 irreducible k-points) on 4 vCPUs (AMD EPYC), summing to 21 s.", "Together these used 2.6 vCPU-hours."]}}